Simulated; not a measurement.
{"formula": "MgIn4Sn4", "space_group": "I4/mmm", "property": "optical response and colour of a metal", "method": {"name": "r²SCAN", "program": "dft", "known_error": "In our tests on 21 metals, its reflectance near 633 nm missed the measured one by 4 percentage points in the median, but by 19 to 28 in copper, TiN and AuAl₂, and in an earlier test by 38 in VN."}, "notes": ["The spectrum is that of independent particles, without local fields or spin–orbit coupling. The free electrons' damping isn't calculated, but taken as 0.1 eV. The transitions between bands are smeared by 0.1 eV, and their lifetimes, which would smooth peaks and dips, are left out.", "A reflectance is a flat surface's at normal incidence, and the colour is that of its mirror reflection in daylight. They and ε are means over polarisations. The film is free-standing and has that mean ε, and the sunlight is AM1.5G. The sphere is far smaller than the wavelength, and a value for a range is a mean over photon energy.", "The lowest plasmon is taken as the first energy at which ε₁ rises through zero with an ε₂ under 2, or under 5 if that zero is sharp. The strongest peak of energy loss can lie far higher. Over 8 eV ε₁ often grazes zero, so the plasmon can be many eV wide, and another zero could have counted. Its energy hasn't been tested against measurement.", "The remaining notes are on the crystal's structure and ground state.", "r²SCAN puts grey tin, the reference for Sn, about 0.1 eV per atom too far below white tin, the metal (against the real difference in Mehl et al., arXiv:2010.07168). So a metal's formation energy can be about 0.1 eV too high for each Sn atom, as our fit to measured intermetallics also finds, with a wide scatter. That changes its energy above the hull only where elemental Sn is a competing phase."], "structure": {"cell": {"a": 10.344, "c": 4.401}, "sites": [["Mg", "2a", 0, 0, 0], ["In", "8i", 0.3296, 0, 0], ["Sn", "8h", 0.341, 0.341, 0]], "relaxed_in": "r²SCAN", "starting_structure": "a calculated one from the Alexandria database"}, "values": {"unscreened_plasma_energy_of_free_electrons_eV": 7.32, "least_unscreened_plasma_energy_over_polarisations_eV": 6.98, "polarisation_of_plasmon_and_onset": "none, as they are those of the mean ε", "lowest_plasmon_eV": 12.12, "interband_onset_eV": null, "reflectance_percent": {"450 nm": 87, "550 nm": 85, "633 nm": 85, "650 nm": 85}, "permittivity_at_633_nm": {"ε1": -39, "ε2": 24}, "interband_ε2": {"0.5 eV": 246, "0.75 eV": 126, "1 eV": 80, "1.25 eV": 54, "1.5 eV": 36, "2 eV": 23, "3 eV": 6.9, "5 eV": 1.3}, "plasmonic_quality_−ε1/ε2_at_633_nm": 1.6, "colour_CIELAB": {"L*": 94, "a*": 0, "b*": -1, "C*": 1}, "sunlight_absorbed_by_an_opaque_piece_percent": 13, "daylight_through_a_10_nm_film_percent": 12, "width_of_hyperbolic_range_eV": 0.0, "absorption_of_a_small_sphere_in_water_um2_per_um3": {"400 to 700 nm": 4.5, "700 to 1350 nm": 1.3}, "mean_interband_ε2_from_800_to_2500_nm": 95}, "ground_state": {"method": "r²SCAN", "program": "dft", "energy_above_hull_meV_per_atom": 118, "magnetic_order": "none"}, "notes_on_the_results": {"notes": ["The free electrons' plasma energy is 7.32 eV (7.5 across c and 7.0 along c). With the transitions between bands, the lowest plasmon lies at 12.12 eV, where the mean ε₁ rises through zero and ε₂, with the free electrons' part, is 0.12.", "The mean ε₂ of the transitions between bands is already over 1 at 0.3 eV, the lowest energy that is looked at, so no onset is given. A clear window, in which it stays under 1 just above the plasmon, is looked for only where the plasmon lies under 5 eV.", "At 633 nm, depending on the polarisation, it reflects 88% across c and 79% along c, a contrast of 9 points.", "The absorption of a small sphere of it in water has no strong, clear peak between 0.5 and 5 eV, but rises to 62 μm² per μm³ by 5 eV. The sphere's plasmon needs ε₁ near −3.5 and a small ε₂."]}, "run_times": {"this_property": ["r²SCAN single point with independent-particle optics (9 atoms, 320 k-points, 80-point k-mesh for the optics, 129 bands, k·p interpolation between the k-points): 77 s on 4 vCPUs (AMD EPYC)."]}}